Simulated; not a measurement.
{"formula": "CrPSe2S2", "space_group": "C2/m", "property": "electronic permittivity and Born charges", "method": {"name": "HSE06 perturbation theory, with the ions held, on the structure from r²SCAN+rVV10, in its magnetic order", "program": "dft", "known_error": "In our tests of HSE06 on 15 magnetic insulators, beside four in which it gave no value or didn't finish, the electronic permittivity was typically 6% from the measured one, and no crystal's mean error was much over 10%, except in two compounds of Eu, whose values were 20 and 51% too high, but no tested crystal was made of layers or chains."}, "notes": ["The indices and the reflectance, at normal incidence, hold well below the gap and above the vibrations, and the polarisability is by Clausius and Mossotti's relation. A single permittivity is a mean over directions, and the single index and the reflectance follow from the mean electronic permittivity. The principal indices are listed lowest first, and the birefringence is their spread.", "Tensors have x along a and y in the plane of a and b, and a Born tensor is that of the atom at its site's listed position, with a row for each direction of the field. An element's sites are numbered in the structure's order.", "The structure's stability wasn't tested in HSE06.", "The remaining notes are on the crystal's structure and ground state.", "Without a U, the gap in r²SCAN+rVV10 of a compound with moments on an open d shell can be several times too narrow.", "r²SCAN+rVV10 can choose the wrong magnetic order, or give one to a crystal that really has none."], "caution": "Some of these results are doubtful; see the notes after them.", "structure": {"cell": {"a": 11.299, "b": 7.524, "c": 6.19, "beta": 91.71}, "sites": [["Cr", "4g", 0, 0.2436, 0], ["P", "4i", 0.2017, 0, 0.8396], ["Se", "4i", 0.1282, 0, 0.172], ["Se", "4i", 0.3985, 0, 0.7896], ["S", "8j", 0.1352, 0.2276, 0.7098]], "relaxed_in": "r²SCAN+rVV10", "starting_structure": "a calculated one from the Open Quantum Materials Database"}, "values": {"electronic_permittivity": 6.83, "refractive_index": 2.61, "principal_refractive_indices": [2.167, 2.741, 2.876], "birefringence": 0.709, "reflectance_below_the_gap": 0.199, "electronic_polarisability_Å3_per_formula_unit": 20.7, "electronic_permittivity_tensor": [[8.26, 0, -0.22], [0, 7.52, 0], [-0.22, 0, 4.71]], "born_charges_e": [{"site": "Cr", "mean": 1.81, "tensor": [[1.97, 0, 0.04], [0, 2.7, 0], [-0.35, 0, 0.77]]}, {"site": "P", "mean": 2.5, "tensor": [[4.2, 0, -0.75], [0, 2.59, 0], [-0.05, 0, 0.71]]}, {"site": "Se1", "mean": -0.53, "tensor": [[-0.59, 0, 0.07], [0, -1.02, 0], [0.21, 0, 0.02]]}, {"site": "Se2", "mean": -1.31, "tensor": [[-2.44, 0, -0.34], [0, -1.32, 0], [-0.15, 0, -0.16]]}, {"site": "S", "mean": -1.24, "tensor": [[-1.57, 0.43, 0.49], [0.48, -1.48, 0.12], [0.17, 0.14, -0.67]]}]}, "ground_state": {"method": "r²SCAN+rVV10", "program": "dft", "energy_above_hull_meV_per_atom": 0, "magnetic_order": "antiferromagnetic"}, "notes_on_the_results": {"notes": ["Light that passes straight through the layers has indices of 2.741 and 2.872, which differ by 0.131.", "Where the gap without exact exchange is narrow or closed, as it is here, HSE06's electronic permittivity can be far off."]}, "run_times": {"this_property": ["HSE06 single point (24 atoms, 18 k-points, spin-polarised): 2.0 min on 16 vCPUs (Intel Xeon).", "HSE06 DFPT permittivity and Born charges with their ground state (24 atoms, 18 k-points, further k-points of its own for the field's response, spin-polarised): 24 min on 32 vCPUs (Intel Xeon).", "Together these used 13 vCPU-hours."]}}